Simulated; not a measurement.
{"material": "amorphous SiO₂/largely crystalline HfO₂ with an oxide layer of 50% Be and 50% Ho, at 10.9×10¹⁴ cations/cm²", "family": "thinner and thicker dipole layers between amorphous silica and largely crystalline hafnia", "design": {"dopant": "Ho", "codopant": "Be", "share": 50, "cations": 12}, "added_cations_1e14_per_cm2": {"Be": 5.44, "Ho": 5.44}, "method": "Learned potentials made this structure. NEP89 quenched the two films, and PET-MAD relaxed them, and then, with every mass set to 25 u, melted the middle of the stack at 5000 K, held it at 3200 K for 4.5 ps, cooled it to 1400 K in 9 ps and then to 100 K, and relaxed it. r²SCAN in our DFT code at 500 eV (PAW, Γ point, dipole correction) then relaxed it for up to 12 steps, towards 0.12 eV/Å. Atoms tagged 0 stayed where the potentials put them, and those tagged 2 moved as one body. The undoped stacks' and crystalline oxides' values were calculated beforehand in our DFT code, with the same PAW files. A threshold shift is the vacuum step of a blank, which is the same stack with a layer of HfO₂, less this stack's. The learned potential is poor for open 4f shells, so it melted Y in place of Ho, and only the DFT relaxation tells the two apart. There Ho is trivalent, with its 4f electrons held in the core, so their levels are left out of the gap. The blank's layer has as many cations as this one. What HSE06 adds to the blank is taken from a blank with eight. No cell was tested for whether bonds still join the silica to the hafnia.", "check_against_measurements": "At this dose the method failed its check. With La, Al and Y, mean shifts from the blank were 0.37 V off, where predicting no shift gives 0.29, though the three came out in the measured order. From the stack with no layer, which wasn't the check's zero, they were 0.20 V off. The measured values were interpolated or scaled from other doses, and the other elements and quantities are unchecked at this one. No measured shift was compared for Be. No measured shift was compared for Ho.", "limits": "There is no silicon channel, gate metal or fixed charge, and the layer was put at the interface by hand. The potentials have no explicit long-range electrostatics. PET-MAD's energies favour large dipoles more than r²SCAN's do, so it probably exaggerates differences between layers. The slab's free faces can set its gap. The melt's height is fixed by an assumed volume for each oxide, which the added thickness mostly repeats.", "note": "This is one small glass. Its step scatters from glass to glass by 0.6 to 1.2 V, depending on the layer, so only the mean of many is a prediction. A state's shares are as our DFT code divides it among the atoms, and another division would give other shares.", "caution": "Some of these results are doubtful; see the notes after them.", "zero_of_the_shifts": "The blank only adds HfO₂ to HfO₂, which should shift nothing, yet its vacuum step lies 0.41 ± 0.05 V from that of the stack with no layer, for an unknown cause. So the zero of these shifts is unsure by about that much, and those from the blank were mostly more negative than the measured ones. This layer's mean shift is negative from the blank and positive from the stack with no layer, so the calculation doesn't show which way it moves a threshold.", "threshold_shift_of_all_cells_V": {"mean": -0.375, "standard_error": 0.075, "cells": 128, "mean_from_the_stack_with_no_layer": 0.035}, "r2SCAN": {"vacuum_step_hafnia_less_silica_eV": -2.342, "slab_gap_eV": 3.644, "highest_filled_state_shares": {"O": 0.95, "Si": 0.03, "Hf": 0.0, "Be": 0.01, "Ho": 0.01}, "lowest_empty_state_shares": {"O": 0.4, "Si": 0.0, "Hf": 0.6, "Be": 0.0, "Ho": 0.0}, "threshold_shift_V": 0.628, "largest_force_left_eV_per_angstrom": 0.11, "dopants": {"Be": {"effective_coordination_number": 3.24, "oxygen_bond_angstrom": 1.572, "share_of_its_oxygens_on_Si": 0.56, "share_of_its_oxygens_on_Hf": 0.38}, "Ho": {"effective_coordination_number": 5.47, "oxygen_bond_angstrom": 2.258, "share_of_its_oxygens_on_Si": 0.44, "share_of_its_oxygens_on_Hf": 0.52}}, "Si_O_Si_bridges": 39, "oxygens_on_one_Si": 18, "O_O_bonds": 0}, "structure_from_the_learned_potentials": {"cell_angstrom": [10.5, 10.5, 29.0], "elements": "O Si Si O O Si Si O O Si O O O O O O Si Si O O O O O Si O O O O O Si O O Si Si Si O O O O O Si O Si O O Si O Si O O O O O O Si Si Si O Si O Si O O O O O Si Si Si O O O O O O O Hf O O Hf Hf O Hf O Hf O O Hf O O O Hf O O Hf O Hf O O Hf O O O O Hf O O O Hf Hf O O O Hf O Hf O Hf O O O Hf O Hf O Hf O O O Hf O O Hf O O Hf O Hf O O O Hf O O O Be Ho Ho O O O O O O Be Ho O O Be Ho O Ho Be O O O O O Be Ho Be", "tags": "011101101001001000001100111100000101100011010011010001100011010011011000122121121211212112122221111211222212211222212111211221121211122122112122111111111111111111111111111", "positions_angstrom": [[3.617, 1.126, 7.199], [9.595, 3.681, 15.046], [7.528, 2.78, 10.501], [8.204, 1.349, 10.171], [2.63, 7.328, 5.372], [7.441, 6.51, 11.654], [2.942, 2.545, 11.261], [6.095, 4.151, 5.609], [7.506, 5.283, 12.703], [1.507, 3.139, 5.995], [9.418, 0.23, 5.826], [1.872, 8.159, 9.835], [2.141, 4.634, 5.756], [0.182, 6.115, 5.818], [6.04, 2.838, 9.943], [10.441, 2.784, 5.662], [6.279, 2.517, 5.799], [1.749, 6.162, 6.148], [7.219, 9.412, 6.677], [8.988, 1.961, 7.749], [1.762, 2.031, 12.185], [2.777, 4.192, 11.121], [2.459, 2.173, 5.098], [8.832, 9.543, 6.778], [8.412, 4.042, 10.047], [4.697, 8.261, 11.004], [8.863, 6.455, 10.833], [2.63, 8.413, 12.445], [9.32, 8.074, 6.382], [2.61, 7.685, 8.468], [4.846, 8.746, 6.139], [6.202, 2.205, 7.398], [6.778, 5.261, 6.599], [10.197, 9.26, 13.315], [9.443, 6.507, 6.754], [0.139, 1.063, 9.93], [4.407, 2.23, 11.96], [1.699, 2.822, 7.59], [9.465, 6.393, 8.385], [7.808, 2.2, 5.347], [1.528, 7.856, 11.401], [6.268, 6.317, 10.441], [3.26, 8.761, 5.915], [1.625, 6.231, 11.617], [5.09, 1.649, 5.082], [9.194, 1.832, 6.124], [2.938, 1.832, 9.781], [4.155, 7.864, 12.492], [9.324, 9.931, 8.277], [0.316, 4.722, 9.873], [3.969, 6.852, 8.781], [2.619, 8.9, 7.393], [6.53, 4.688, 8.099], [0.192, 8.619, 11.876], [5.616, 2.511, 12.958], [3.077, 2.262, 8.226], [6.088, 8.315, 7.045], [6.265, 6.781, 6.555], [9.394, 5.406, 9.73], [4.754, 8.578, 13.811], [3.602, 1.123, 5.568], [9.338, 3.242, 13.468], [8.343, 5.433, 6.255], [1.749, 6.509, 7.756], [0.655, 0.027, 13.795], [10.178, 8.121, 14.459], [5.746, 3.326, 8.476], [9.374, 0.926, 8.996], [5.251, 7.377, 9.753], [5.972, 8.356, 8.678], [3.092, 10.142, 5.065], [4.138, 3.494, 8.326], [1.301, 0.87, 18.189], [0.272, 7.895, 21.911], [0.321, 9.647, 23.866], [9.472, 9.635, 19.615], [1.687, 9.645, 22.391], [2.05, 6.773, 16.005], [4.2, 8.395, 18.261], [6.935, 2.638, 22.41], [0.066, 7.985, 19.859], [5.524, 0.893, 21.921], [8.185, 6.154, 18.489], [3.866, 0.648, 18.847], [9.527, 4.389, 23.502], [9.24, 7.431, 17.321], [8.379, 9.642, 23.932], [0.208, 4.39, 19.696], [2.772, 4.626, 13.782], [8.047, 4.388, 22.123], [6.995, 7.882, 18.442], [6.935, 6.139, 22.409], [3.122, 9.643, 23.926], [8.381, 6.142, 23.931], [1.686, 2.644, 22.389], [6.158, 9.618, 20.319], [5.499, 7.78, 19.719], [4.47, 3.068, 18.957], [7.183, 0.548, 18.275], [6.939, 9.64, 22.405], [1.556, 9.636, 20.268], [1.968, 4.523, 18.496], [5.565, 2.638, 23.882], [5.52, 4.388, 21.923], [1.685, 6.145, 22.391], [2.801, 7.895, 22.107], [1.517, 6.134, 20.295], [8.05, 7.89, 22.118], [9.525, 7.891, 23.501], [5.613, 4.424, 19.785], [6.768, 6.135, 20.267], [5.521, 7.884, 21.923], [8.38, 2.638, 23.935], [9.528, 0.892, 23.5], [5.566, 6.137, 23.882], [2.582, 9.59, 18.38], [0.27, 4.394, 21.91], [5.747, 0.946, 19.606], [8.867, 10.112, 12.938], [6.368, 2.451, 16.365], [0.323, 2.644, 23.867], [2.666, 2.506, 18.426], [6.697, 2.665, 20.255], [4.268, 4.392, 23.504], [5.565, 9.641, 23.872], [0.431, 8.015, 16.31], [4.205, 5.943, 19.583], [2.804, 0.893, 22.105], [9.939, 9.831, 16.654], [4.269, 7.891, 23.504], [1.243, 8.006, 18.293], [6.0, 1.25, 13.899], [0.055, 0.808, 19.837], [2.8, 4.397, 22.108], [0.321, 6.142, 23.868], [7.884, 9.405, 17.111], [0.275, 0.898, 21.91], [4.27, 0.891, 23.502], [9.467, 4.572, 18.146], [9.547, 2.447, 19.486], [8.052, 0.891, 22.115], [2.241, 4.793, 15.644], [3.123, 2.644, 23.918], [3.123, 6.145, 23.923], [7.143, 2.785, 12.137], [2.799, 5.33, 12.342], [8.231, 2.686, 17.631], [4.237, 7.9, 15.881], [2.282, 9.487, 16.373], [0.36, 4.645, 15.219], [8.274, 4.384, 15.638], [2.428, 2.814, 16.452], [6.741, 4.701, 18.066], [9.489, 6.26, 19.998], [6.611, 1.345, 15.365], [6.184, 4.46, 15.815], [7.176, 7.858, 12.443], [9.796, 2.348, 15.993], [2.685, 5.651, 19.386], [6.888, 9.436, 13.837], [7.578, 0.207, 15.622], [0.886, 0.811, 15.83], [8.089, 3.947, 12.856], [4.402, 5.696, 15.465], [5.358, 3.861, 13.818], [1.512, 2.625, 20.214], [6.482, 8.443, 15.923], [4.164, 6.228, 12.673], [1.517, 4.996, 10.648], [10.297, 1.367, 12.05], [4.303, 5.138, 13.871]]}, "structure_after_r2SCAN": {"cell_angstrom": [10.5, 10.5, 29.0], "elements": "O Si Si O O Si Si O O Si O O O O O O Si Si O O O O O Si O O O O O Si O O Si Si Si O O O O O Si O Si O O Si O Si O O O O O O Si Si Si O Si O Si O O O O O Si Si Si O O O O O O O Hf O O Hf Hf O Hf O Hf O O Hf O O O Hf O O Hf O Hf O O Hf O O O O Hf O O O Hf Hf O O O Hf O Hf O Hf O O O Hf O Hf O Hf O O O Hf O O Hf O O Hf O Hf O O O Hf O O O Be Ho Ho O O O O O O Be Ho O O Be Ho O Ho Be O O O O O Be Ho Be", "tags": "011101101001001000001100111100000101100011010011010001100011010011011000122121121211212112122221111211222212211222212111211221121211122122112122111111111111111111111111111", "positions_angstrom": [[3.617, 1.126, 7.199], [9.952, 3.896, 14.674], [7.582, 2.765, 10.44], [8.277, 1.344, 10.161], [2.63, 7.328, 5.372], [7.457, 6.554, 11.631], [2.994, 2.59, 11.227], [6.095, 4.151, 5.609], [7.51, 5.372, 12.766], [1.507, 3.139, 5.995], [9.418, 0.23, 5.826], [1.883, 8.187, 9.816], [2.141, 4.634, 5.756], [0.182, 6.115, 5.818], [6.086, 2.801, 9.919], [10.441, 2.784, 5.662], [6.279, 2.517, 5.799], [1.749, 6.162, 6.148], [7.219, 9.412, 6.677], [8.988, 1.961, 7.749], [1.818, 2.154, 12.205], [2.88, 4.232, 11.009], [2.459, 2.173, 5.098], [8.832, 9.543, 6.778], [8.453, 4.04, 10.026], [4.712, 8.368, 10.904], [8.887, 6.41, 10.845], [2.653, 8.444, 12.408], [9.32, 8.074, 6.382], [2.61, 7.685, 8.468], [4.846, 8.746, 6.139], [6.202, 2.205, 7.398], [6.778, 5.261, 6.599], [10.223, 9.335, 13.152], [9.443, 6.507, 6.754], [0.21, 1.1, 9.855], [4.462, 2.248, 11.892], [1.699, 2.822, 7.59], [9.465, 6.393, 8.385], [7.808, 2.2, 5.347], [1.562, 7.854, 11.367], [6.271, 6.334, 10.444], [3.26, 8.761, 5.915], [1.713, 6.236, 11.563], [5.09, 1.649, 5.082], [9.194, 1.832, 6.124], [2.946, 1.823, 9.78], [4.205, 7.979, 12.388], [9.324, 9.931, 8.277], [0.355, 4.723, 9.862], [3.969, 6.852, 8.781], [2.619, 8.9, 7.393], [6.53, 4.688, 8.099], [0.189, 8.546, 11.799], [5.686, 2.566, 12.852], [3.077, 2.262, 8.226], [6.088, 8.315, 7.045], [6.265, 6.781, 6.555], [9.433, 5.403, 9.712], [4.869, 8.752, 13.633], [3.602, 1.123, 5.568], [9.557, 3.449, 13.128], [8.343, 5.433, 6.255], [1.749, 6.509, 7.756], [0.764, 0.048, 13.564], [10.119, 8.272, 14.369], [5.746, 3.326, 8.476], [9.415, 0.921, 8.965], [5.253, 7.385, 9.731], [5.972, 8.356, 8.678], [3.092, 10.142, 5.065], [4.138, 3.494, 8.326], [1.712, 1.084, 17.78], [0.693, 8.124, 21.449], [0.742, 9.875, 23.404], [9.852, 9.866, 19.246], [2.108, 9.873, 21.929], [2.365, 7.007, 15.627], [4.599, 8.643, 17.875], [7.357, 2.866, 21.948], [0.427, 8.183, 19.366], [5.945, 1.121, 21.459], [8.606, 6.367, 18.142], [4.288, 0.883, 18.39], [9.948, 4.618, 23.04], [9.811, 7.738, 17.258], [8.8, 9.871, 23.47], [0.634, 4.617, 19.257], [3.007, 4.686, 13.63], [8.468, 4.616, 21.661], [7.427, 8.104, 18.036], [7.357, 6.368, 21.947], [3.543, 9.871, 23.464], [8.802, 6.371, 23.469], [2.108, 2.872, 21.927], [6.557, 9.862, 19.864], [5.921, 8.023, 19.276], [4.9, 3.262, 18.534], [7.618, 0.812, 17.881], [7.36, 9.868, 21.943], [1.943, 9.877, 19.828], [2.412, 4.775, 17.944], [5.987, 2.867, 23.42], [5.941, 4.616, 21.461], [2.106, 6.373, 21.929], [3.223, 8.124, 21.645], [1.948, 6.317, 19.828], [8.471, 8.118, 21.656], [9.947, 8.12, 23.039], [6.018, 4.651, 19.318], [7.184, 6.354, 19.828], [5.942, 8.112, 21.461], [8.801, 2.866, 23.473], [9.949, 1.12, 23.038], [5.987, 6.365, 23.42], [2.975, 9.841, 17.988], [0.691, 4.622, 21.448], [6.16, 1.209, 19.17], [8.956, 10.241, 12.704], [6.77, 2.74, 15.99], [0.744, 2.873, 23.405], [3.088, 2.686, 18.004], [7.132, 2.91, 19.804], [4.69, 4.621, 23.042], [5.986, 9.869, 23.41], [0.838, 8.313, 15.98], [4.618, 6.167, 19.097], [3.225, 1.121, 21.643], [10.346, 10.133, 16.367], [4.69, 8.12, 23.042], [1.745, 8.2, 17.919], [6.067, 1.301, 13.777], [0.433, 1.025, 19.389], [3.221, 4.625, 21.646], [0.743, 6.371, 23.406], [8.292, 9.673, 16.751], [0.696, 1.126, 21.448], [4.691, 1.12, 23.04], [9.898, 4.826, 17.729], [9.975, 2.694, 19.055], [8.474, 1.119, 21.653], [2.519, 4.98, 15.486], [3.544, 2.872, 23.456], [3.544, 6.374, 23.461], [7.234, 2.851, 12.075], [2.947, 5.381, 12.217], [8.627, 2.975, 17.205], [4.528, 8.021, 15.638], [2.621, 9.702, 15.995], [0.692, 4.874, 14.856], [8.686, 4.597, 15.372], [2.738, 2.917, 16.064], [7.159, 4.933, 17.633], [9.893, 6.426, 19.668], [6.894, 1.528, 15.104], [6.599, 4.743, 15.36], [7.247, 7.945, 12.338], [10.174, 2.544, 15.588], [3.104, 5.896, 18.88], [7.004, 9.595, 13.625], [7.912, 0.424, 15.291], [1.293, 1.059, 15.43], [8.212, 4.061, 12.646], [4.68, 5.835, 15.266], [5.471, 3.934, 13.663], [1.95, 2.887, 19.758], [6.799, 8.639, 15.614], [4.295, 6.346, 12.537], [1.583, 5.01, 10.594], [10.362, 1.454, 11.928], [4.484, 5.236, 13.706]]}, "notes_on_the_results": {"known_limit": "Where our DFT code holds a lanthanide's 4f shell in the core, it uses pslibrary's PAW files with an added f projector. That projector was set by agreement with VASP, so a repeat in VASP isn't wholly independent. "}, "run_times": ["melt and quench of 2 cells with the learned potential PET-MAD, 64 runs (171 atoms): 2,297 to 5,352 s each on 4 vCPUs (AMD EPYC, Intel Xeon).", "r²SCAN relaxation in our DFT code, 128 runs (171 atoms): 134 to 730 s each on 16 vCPUs (AMD EPYC, Intel Xeon).", "HSE06 single point in our DFT code, 4 runs (171 atoms): 404 to 484 s each on 16 vCPUs (AMD EPYC)."]}